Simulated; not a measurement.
{"formula": "CaAg2GeS4", "space_group": "I222", "property": "point defect", "of": {"defect": "Ge vacancy"}, "method": {"name": "r²SCAN supercell at one k-point, searched from several starting structures in PBEsol, corrected for its size, and set against HSE06's band edges", "program": "VASP 6.6.1, with our DFT code for the band edges and the permittivity, and pydefect 0.10.1 for the correction"}, "notes": ["Charges from +2 to −4 were calculated, in a supercell of 48 atoms whose images lie 10.1 Å apart. There, at one mean-value k-point, away from Γ, VASP relaxed 36 defect structures with PBEsol, and then, with r²SCAN, the best at each charge that the defect held. A relaxation stops, often at its first step in the second functional, once it is predicted to gain under 4 meV more in the first or 8 meV in the second, and that gain is counted. One that runs out of steps may have up to 50 meV left. The size correction (after Kumagai and Oba) uses a static permittivity of 10 to 20 by axis.", "Only the nearest neighbours are listed, so longer bonds may be left out.", "The remaining notes are on the crystal's structure and ground state.", "r²SCAN puts Cu's and Ag's filled d levels too high, so such a compound's gap is typically 0.6 to 1.1 eV too narrow, and can close."], "caution": "Some of these results are doubtful; see the notes after them.", "structure": {"cell": {"a": 6.842, "b": 7.147, "c": 7.164}, "sites": [["Ag", "4g", 0, 0.2914, 0], ["Ca", "2b", 0.5, 0, 0], ["Ge", "2c", 0, 0, 0.5], ["S", "8k", 0.1866, 0.1817, 0.3225]], "relaxed_in": "r²SCAN", "starting_structure": "a calculated one, made by putting other elements into a structure from the Materials Project or the Crystallography Open Database and relaxing it with the learned potential PET-OMat"}, "values": {"stable_charges": null, "transition_levels": null, "formation_energy_with_fermi_level_at_valence_band_top_eV": null, "formation_energy_with_fermi_level_in_mid_gap_eV": null}, "ground_state": {"method": "r²SCAN", "program": "our DFT code", "energy_above_hull_meV_per_atom": 33, "magnetic_order": "none"}, "notes_on_the_results": {"notes": ["The band edges are HSE06's, by our DFT code, 1.2 eV apart. Aligned by the mean electrostatic potential, HSE06's valence-band top lies 0.42 eV below r²SCAN's, and its conduction-band bottom 0.16 eV above r²SCAN's, whose gap is 0.66 eV with the supercell's settings. Unless it is said below, a deep level stays put while those edges move, so its depth changes by that edge's shift.", "The defect's levels aren't settled, since at a charge of −2 and −4 the whole cell rearranged. Started from the same rearrangement, the perfect supercell falls by 0.18 eV in PBEsol, so at the search's rough settings the crystal itself isn't stable.", "The study goes on without counting those runs of the defect, so none of the numbers below is settled. That leaves no calculated state at a charge of −4, though one there may be stable. It may lie far lower, so any formation energy below may be far too high, and any charge beyond those that were calculated is a guess. Started from the distortion around one of the defect's states, the perfect supercell falls by 0.15 eV in PBEsol, and each state's energy may hold a gain of that kind. As the Fermi level rises through the gap, the defect's charge goes from 0 to −2. (0/−2) lies 0.21 eV above the valence-band top and 1.03 eV below the conduction-band bottom. It takes more than one electron at once (negative U), and there the charge −1 lies 0.10 eV higher by a hydrogen-like estimate.", "At a charge of −2, its 4 nearest S (at first 2.22 Å away) move by up to 0.3 Å outwards and 0.6 Å inwards, and two S have formed a bond of 2.12 Å. At a charge of 0, one S atom nearby moves 1.7 Å towards the site, and then has 2 S at 2.07 to 2.10 Å.", "Formation energy, not settled: 1.12 eV with the Fermi level in mid-gap (1.94 eV at the valence-band top and −0.12 eV at the conduction-band bottom), under the conditions of growth that favour the defect most, with a chemical potential, counted from the element at 0 K, of −1.27 eV for Ge, in equilibrium with elemental S, solid Ag₁₀Ge₃S₁₁ (structure by analogy) and solid Ag₈GeS₆ from the Materials Project. Under the conditions that favour it least, it costs 1.05 eV more. Where the energy is below zero, the defect would form until it had moved the Fermi level. These energies put the crystal 33 meV per atom above its competing phases of other formulas, so it is taken as level with them, which narrows the chemical potentials' range or fixes them.", "At a charge of +2, +1, 0, −1, −2 and −4 at least one starting structure didn't settle, or rearranged the whole cell, and is left out. At a charge of −2 or above, the vacancy's holes can bond the anions around it in many ways. So further starting structures brought those anions together, or moved one towards the empty site. The most promising new structures, if any, were also relaxed in r²SCAN, and count where it finds them clearly lower. A still lower one isn't ruled out. (0/−2) lies inside r²SCAN's own valence band, and is in the gap only if it really stays put while that edge moves to HSE06's.", "These further numbers aren't settled. States at a charge of −2 and −4 aren't counted, since the whole cell rearranged. If they are counted, then by r²SCAN's own states, at +2, +1, 0, −1, −2 and −4, (0/−2) lies 0.08 eV above the valence-band top, and (−2/−4) lies 0.51 eV above the valence-band top. A rearranged cell's energy may include the 0.18 eV that the perfect supercell gains too. The formation energy in mid-gap is then 0.63 eV, under the conditions of growth that favour the defect most."], "on_the_method": {"known_error": "This sort of defect wasn't checked systematically, but donors' levels deeper than 0.1 eV were 0.4 eV from measured ones on average, and anion vacancies' 0.6 eV; formation energies were 0.5 eV off for Schottky and Frenkel pairs, nearly all in halides, and a like calculation of neutral oxygen vacancies was 0.8 eV off."}}, "run_times": {"this_property": ["Our DFT code, r²SCAN single point (8 atoms, 4×4×4 k-mesh): 6 s on 4 vCPUs (Intel Xeon 6975P-C).", "Our DFT code, HSE06 single point (8 atoms, 108 k-points): 36 s on 16 vCPUs (Intel Xeon).", "Our DFT code, r²SCAN single point with band energies (8 atoms, 108 k-points, bands at 4 k-points): 11 s on 4 vCPUs (Intel Xeon).", "Our DFT code, r²SCAN DFPT Γ-point phonons, permittivity and Born charges with their ground state (8 atoms, 5×5×5 k-mesh, further k-points of its own for the field's response): 30 s on 16 vCPUs (AMD EPYC).", "pydefect, finite-size charge corrections, 32 runs: 2 to 5 s each on 4 vCPUs, summing to 74 s.", "Its runs, timed or not, include those on the perfect crystal, and any on an element, but not those behind its hull of competing phases."]}}